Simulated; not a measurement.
{"formula": "Zr3PdPt2ZnGa2", "space_group": "Amm2", "property": "orbital make-up of the electronic states", "method": {"name": "r²SCAN, with Löwdin's projections of the states", "program": "our DFT code", "known_error": "In our tests on 61 crystals, our DFT code and VASP agreed within 0.05 eV on a centre and 1 point on a share nine times in ten, but another choice of orbitals often changes a share by 10 to 60% of itself, and typically moves a centre by 0.1 eV, or by 0.3 for an early metal's d and 0.7 for a metal's p."}, "notes": ["Our DFT code projects the states on free atoms' orbitals, made orthogonal by Löwdin's method, and our own script averages over energy, so counts and shares are approximate.", "A shell's centre is the mean energy of the middle 80% of its filled states, over all its element's atoms, and its marks are the means around their 10% and 90% points. Its count includes its share of the bonds, so a formally empty shell has one too.", "In our tests against measurement (in arXiv:1505.05245 and arXiv:2007.11150), r²SCAN put the d states of Zn and Cd 1.6 to 3.2 eV too high.", "Energies are from the Fermi level, and states are counted down to −12 eV, or −17 for Zr 4d, Zn 3d, Ga 4s and Ga 4p. A shell may have gaps between its marks, so its centre is a mean and needn't be a level. Weight in a distant band can pull a mark far out, and the centre too.", "Densities of states are of both spins, and are converged to about 5%, except beside narrow peaks and in dips. Those at the Fermi level are averaged over about 0.1 eV, so beside a steep edge they take in its tail.", "The rest of the states lies in shells that aren't named, such as most elements' outer s, or in no orbital, as between the atoms. Most metals' empty p shells aren't projected on, so their neighbours' counts and shares take in part of that weight.", "These states are calculated without spin–orbit coupling, which would split Pt 5d."], "structure": {"cell": {"a": 3.453, "b": 12.543, "c": 7.242}, "sites": [["Zr", "2a", 0, 0, 0], ["Zr", "4d", 0, 0.1963, 0.3953], ["Pd", "2a", 0, 0, 0.6013], ["Pt", "4e", 0.5, 0.1677, 0.0956], ["Zn", "2b", 0.5, 0, 0.3283], ["Ga", "4e", 0.5, 0.133, 0.7293]], "relaxed_in": "r²SCAN", "starting_structure": "a calculated one from the Open Quantum Materials Database"}, "values": {"filled_shells": {"Zr 4d": {"electrons_per_atom": 3.0, "centre_eV": -2.66, "lower_mark_eV": -5.9, "upper_mark_eV": -0.4}, "Pd 4d": {"electrons_per_atom": 9.2, "centre_eV": -3.82, "lower_mark_eV": -5.3, "upper_mark_eV": -2.4}, "Pt 5d": {"electrons_per_atom": 8.8, "centre_eV": -4.2, "lower_mark_eV": -5.4, "upper_mark_eV": -2.7}, "Zn 3d": {"electrons_per_atom": 9.9, "centre_eV": -7.25, "lower_mark_eV": -7.4, "upper_mark_eV": -6.7}, "Ga 4s": {"electrons_per_atom": 1.2, "centre_eV": -6.94, "lower_mark_eV": -8.9, "upper_mark_eV": -2.3}, "Ga 4p": {"electrons_per_atom": 2.5, "centre_eV": -3.01, "lower_mark_eV": -6.3, "upper_mark_eV": -0.5}}, "states_at_the_fermi_level_per_eV_per_atom": 0.32, "mean_states_per_eV_per_atom_in_ranges_from_the_fermi_level": {"−1.5 to 0 eV": 0.57, "−0.3 to 0 eV": 0.52, "0 to 0.3 eV": 0.25, "0 to 1.5 eV": 0.55}, "shares_at_the_fermi_level_percent": {"Zr 4d": 51, "Ga 4p": 16, "Pt 5d": 9, "Pd 4d": 4, "Ga 4s": 1, "the rest": 18}, "states_at_the_fermi_level_per_eV_per_atom_of_its_element": {"Zr 4d": 0.49, "Pd 4d": 0.11, "Pt 5d": 0.14, "Zn 3d": 0.006, "Ga 4s": 0.021, "Ga 4p": 0.24}}, "ground_state": {"method": "r²SCAN", "program": "our DFT code", "energy_above_hull_meV_per_atom": 0, "magnetic_order": "none"}, "notes_on_the_results": {"notes": ["Within 1.5 eV of the Fermi level the density of states, per eV and atom and averaged over about 0.1 eV, is highest (0.83) at +1.45 eV. Within 1.5 eV of the Fermi level it is lowest (0.25) at +0.20 eV."]}, "run_times": {"this_property": ["Our DFT code, r²SCAN single point with density of states (9 atoms, 360 k-points, 2,299-point k-mesh for the density of states): 48 s on 16 vCPUs (AMD EPYC)."]}}